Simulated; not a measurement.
{"material": "amorphous SiO₂/largely crystalline HfO₂ with an oxide layer of 50% Nb and 50% Sc, at 10.9×10¹⁴ cations/cm²", "family": "thinner and thicker dipole layers between amorphous silica and largely crystalline hafnia", "design": {"dopant": "Nb", "codopant": "Sc", "share": 50, "cations": 12}, "added_cations_1e14_per_cm2": {"Nb": 5.44, "Sc": 5.44}, "method": "Learned potentials made this structure. NEP89 quenched the two films, and PET-MAD relaxed them, and then, with every mass set to 25 u, melted the middle of the stack at 5000 K, held it at 3200 K for 4.5 ps, cooled it to 1400 K in 9 ps and then to 100 K, and relaxed it. r²SCAN at 500 eV (PAW, Γ point, dipole correction) then relaxed it for up to 12 steps, towards 0.12 eV/Å. Atoms tagged 0 stayed where the potentials put them, and those tagged 2 moved as one body. The undoped stacks' and crystalline oxides' values were calculated beforehand in the DFT code, with the same PAW files. A threshold shift is the vacuum step of a blank, which is the same stack with a layer of HfO₂, less this stack's. The blank's layer has as many cations as this one. What HSE06 adds to the blank is taken from a blank with eight. No cell was tested for whether bonds still join the silica to the hafnia.", "check_against_measurements": "At this dose the method failed its check. With La, Al and Y, mean shifts from the blank were 0.37 V off, where predicting no shift gives 0.29, though the three came out in the measured order. From the stack with no layer, which wasn't the check's zero, they were 0.20 V off. The measured values were interpolated or scaled from other doses, and the other elements and quantities are unchecked at this one. No measured shift was compared for Nb. Measured with Sc alone, in other stacks: −0.05 V for a whole film of its oxide, with fixed charge taken out (Adachi et al., ECS Transactions 11(4), 157, 2007).", "limits": "There is no silicon channel, gate metal or fixed charge, and the layer was put at the interface by hand. The potentials have no explicit long-range electrostatics. PET-MAD's energies favour large dipoles more than r²SCAN's do, so it probably exaggerates differences between layers. The slab's free faces can set its gap. The melt's height is fixed by an assumed volume for each oxide, which the added thickness mostly repeats.", "note": "This is one small glass. Its step scatters from glass to glass by 0.6 to 1.2 V, depending on the layer, so only the mean of many is a prediction. A state's shares are as the DFT code divides it among the atoms, and another division would give other shares.", "zero_of_the_shifts": "The blank only adds HfO₂ to HfO₂, which should shift nothing, yet its vacuum step lies 0.41 ± 0.05 V from that of the stack with no layer, for an unknown cause. So the zero of these shifts is unsure by about that much, and those from the blank were mostly more negative than the measured ones. This layer's mean shift is negative from the blank and positive from the stack with no layer, so the calculation doesn't show which way it moves a threshold.", "threshold_shift_of_all_cells_V": {"mean": -0.199, "standard_error": 0.065, "cells": 128, "mean_from_the_stack_with_no_layer": 0.211}, "r2SCAN": {"vacuum_step_hafnia_less_silica_eV": -1.094, "slab_gap_eV": 3.321, "highest_filled_state_shares": {"O": 0.94, "Si": 0.0, "Hf": 0.01, "Sc": 0.01, "Nb": 0.03}, "lowest_empty_state_shares": {"O": 0.32, "Si": 0.0, "Hf": 0.03, "Sc": 0.02, "Nb": 0.63}, "threshold_shift_V": -0.47, "largest_force_left_eV_per_angstrom": 0.11, "dopants": {"Nb": {"effective_coordination_number": 4.91, "oxygen_bond_angstrom": 1.942, "share_of_its_oxygens_on_Si": 0.31, "share_of_its_oxygens_on_Hf": 0.45}, "Sc": {"effective_coordination_number": 5.49, "oxygen_bond_angstrom": 2.099, "share_of_its_oxygens_on_Si": 0.29, "share_of_its_oxygens_on_Hf": 0.62}}, "Si_O_Si_bridges": 41, "oxygens_on_one_Si": 14, "O_O_bonds": 0}, "structure_from_the_learned_potentials": {"cell_angstrom": [10.5, 10.5, 31.0], "elements": "O O O O O O Si O O O O O Si Si O O Si O O Si O O Si Si O O O Si O Si Si O O O O O Si O O O Si O O Si Si Si O Si Si Si Si Si O O Si Si O O O O O Si O O Si O O O O O O O Hf O Hf Hf O Hf Hf Hf O Hf O O O O O O O Hf Hf O Hf Hf O O O O Hf O O O Hf O O O O Hf O O O O O Hf O O O Hf Hf Hf O Hf O O O Hf Hf O O O O O O O O O O Hf Hf O O O Hf O Sc Nb Nb Nb O O O O Nb O O O O O O O O Nb O O O O O O O O Sc O Sc O Nb O Sc O Sc Sc", "tags": "110111010000111101000011111101010110011010100010111110011111100110000001211121212222122121212111212211212112111221112111122221221122122221211122111111111111111111111111111111111111", "positions_angstrom": [[8.679, 5.113, 11.846], [3.771, 7.024, 16.531], [5.738, 10.232, 6.457], [3.16, 5.336, 13.23], [3.897, 7.62, 13.849], [4.831, 2.409, 9.704], [6.43, 6.566, 7.685], [0.536, 8.791, 11.9], [1.25, 0.537, 7.57], [0.655, 1.933, 5.45], [3.642, 8.702, 6.895], [6.142, 5.999, 9.207], [6.308, 9.923, 16.912], [5.267, 7.106, 10.143], [10.038, 1.382, 9.268], [6.473, 0.748, 10.857], [0.728, 7.141, 8.086], [2.224, 1.853, 9.646], [9.621, 7.134, 5.54], [8.644, 1.46, 8.424], [10.139, 5.967, 7.844], [3.02, 0.403, 5.777], [3.72, 6.673, 12.516], [9.075, 1.497, 13.159], [3.196, 9.484, 16.348], [9.792, 7.915, 16.585], [5.345, 10.094, 12.911], [9.518, 6.131, 12.783], [0.461, 9.756, 5.344], [5.4, 10.09, 11.243], [0.999, 1.764, 8.607], [4.999, 6.376, 11.561], [2.16, 6.698, 7.434], [0.876, 7.361, 9.678], [6.506, 3.521, 11.251], [4.944, 6.432, 6.971], [1.363, 0.512, 5.954], [7.562, 2.428, 9.166], [0.472, 6.186, 12.076], [7.773, 0.113, 8.198], [3.72, 1.234, 9.639], [8.379, 9.39, 6.028], [5.924, 0.556, 17.971], [7.14, 9.61, 7.085], [4.124, 10.233, 6.835], [3.674, 7.267, 7.606], [10.084, 9.254, 14.517], [10.28, 2.947, 6.435], [1.114, 7.44, 11.264], [6.579, 10.179, 14.02], [0.487, 9.739, 13.209], [7.806, 3.809, 12.154], [8.731, 2.493, 11.952], [0.056, 8.493, 7.491], [9.87, 8.713, 6.038], [6.365, 2.274, 10.232], [9.693, 2.363, 14.375], [10.205, 0.523, 12.621], [2.694, 7.416, 11.536], [6.605, 4.402, 16.967], [7.691, 0.766, 13.663], [9.252, 5.818, 6.487], [8.962, 2.128, 6.973], [5.758, 8.638, 10.6], [9.318, 2.509, 15.928], [9.746, 4.379, 5.844], [3.961, 7.389, 9.201], [6.796, 8.162, 7.748], [7.65, 5.815, 6.893], [4.055, 0.388, 8.328], [0.745, 3.134, 7.75], [3.928, 0.167, 10.854], [5.211, 6.611, 24.125], [10.351, 4.152, 19.947], [0.132, 6.032, 16.923], [8.679, 5.572, 20.293], [5.21, 2.727, 25.599], [6.988, 8.29, 21.479], [3.46, 4.023, 25.229], [8.073, 7.992, 18.043], [1.711, 2.727, 25.601], [6.962, 9.274, 25.226], [10.461, 0.244, 23.84], [6.96, 2.773, 23.644], [7.068, 6.996, 19.81], [5.213, 7.979, 25.596], [5.21, 10.419, 25.651], [3.595, 1.484, 20.138], [3.459, 2.772, 23.644], [5.137, 5.545, 20.257], [3.461, 9.273, 25.226], [3.356, 4.287, 19.988], [6.958, 4.023, 25.228], [10.446, 2.87, 21.59], [10.446, 6.747, 20.253], [1.786, 6.949, 22.034], [3.461, 0.245, 23.837], [7.562, 7.016, 16.144], [8.709, 6.609, 24.126], [10.464, 8.023, 23.64], [1.603, 9.385, 21.128], [8.713, 1.604, 21.95], [10.461, 9.271, 25.228], [1.916, 2.358, 18.399], [3.462, 5.496, 23.839], [1.284, 4.825, 18.144], [5.267, 1.593, 21.994], [1.71, 6.609, 24.124], [7.134, 8.703, 14.12], [9.998, 3.905, 16.561], [5.148, 4.134, 21.732], [8.711, 7.978, 25.597], [8.71, 10.42, 25.656], [6.939, 3.027, 21.564], [1.487, 9.961, 18.166], [8.792, 2.592, 18.594], [10.462, 2.771, 23.646], [5.325, 0.329, 20.141], [10.484, 8.186, 21.581], [3.405, 2.929, 21.59], [8.988, 6.113, 18.256], [5.212, 1.36, 24.126], [3.462, 8.022, 23.642], [1.71, 5.169, 25.652], [5.21, 5.169, 25.653], [3.435, 8.243, 21.433], [1.711, 1.359, 24.128], [8.712, 2.728, 25.601], [3.662, 9.47, 19.469], [1.642, 4.108, 21.772], [8.707, 5.169, 25.655], [6.959, 5.495, 23.839], [4.648, 5.379, 18.26], [6.964, 8.024, 23.641], [1.71, 7.977, 25.595], [6.963, 0.247, 23.838], [1.712, 10.418, 25.654], [1.891, 0.496, 19.844], [10.46, 4.023, 25.23], [6.896, 4.401, 19.905], [5.253, 6.888, 21.874], [8.581, 6.857, 21.968], [8.713, 1.36, 24.129], [10.458, 5.495, 23.841], [5.732, 6.301, 16.766], [0.105, 3.058, 18.332], [6.25, 3.711, 15.17], [3.374, 3.843, 18.0], [8.785, 7.56, 12.81], [1.713, 1.578, 21.952], [9.499, 5.99, 14.45], [4.734, 2.73, 17.999], [3.179, 5.801, 15.114], [6.872, 1.703, 20.027], [3.412, 6.906, 19.965], [10.215, 1.436, 16.791], [1.423, 6.255, 15.371], [8.866, 9.38, 21.566], [3.091, 4.209, 16.138], [5.15, 9.402, 21.618], [5.924, 8.424, 17.515], [2.96, 8.456, 17.845], [5.255, 5.41, 15.032], [7.714, 2.368, 16.097], [1.975, 10.043, 13.729], [5.667, 10.297, 15.395], [0.067, 1.468, 19.943], [5.076, 2.476, 14.895], [7.923, 9.715, 16.664], [1.493, 7.375, 17.871], [6.853, 2.689, 18.085], [6.996, 9.599, 19.905], [10.275, 9.901, 17.068], [7.393, 3.953, 13.693], [8.682, 7.823, 14.777], [9.375, 9.407, 18.798], [1.648, 5.586, 20.362], [8.697, 4.13, 21.774], [3.669, 9.538, 14.437], [8.622, 0.386, 20.176]]}, "structure_after_r2SCAN": {"cell_angstrom": [10.5, 10.5, 31.0], "elements": "O O O O O O Si O O O O O Si Si O O Si O O Si O O Si Si O O O Si O Si Si O O O O O Si O O O Si O O Si Si Si O Si Si Si Si Si O O Si Si O O O O O Si O O Si O O O O O O O Hf O Hf Hf O Hf Hf Hf O Hf O O O O O O O Hf Hf O Hf Hf O O O O Hf O O O Hf O O O O Hf O O O O O Hf O O O Hf Hf Hf O Hf O O O Hf Hf O O O O O O O O O O Hf Hf O O O Hf O Sc Nb Nb Nb O O O O Nb O O O O O O O O Nb O O O O O O O O Sc O Sc O Nb O Sc O Sc Sc", "tags": "110111010000111101000011111101010110011010100010111110011111100110000001211121212222122121212111212211212112111221112111122221221122122221211122111111111111111111111111111111111111", "positions_angstrom": [[8.67, 4.832, 11.9], [3.863, 6.565, 16.519], [5.738, 10.232, 6.457], [3.33, 4.983, 13.193], [3.864, 7.317, 13.85], [4.838, 2.344, 9.768], [6.43, 6.566, 7.685], [0.712, 8.434, 12.088], [1.25, 0.537, 7.57], [0.655, 1.933, 5.45], [3.642, 8.702, 6.895], [6.142, 5.999, 9.207], [6.402, 9.423, 16.915], [5.255, 7.052, 10.152], [10.038, 1.382, 9.26], [6.472, 0.626, 10.878], [0.728, 7.141, 8.086], [2.224, 1.819, 9.652], [9.621, 7.134, 5.54], [8.644, 1.46, 8.424], [10.139, 5.967, 7.844], [3.02, 0.403, 5.777], [3.78, 6.376, 12.508], [9.098, 1.12, 13.173], [3.294, 9.046, 16.35], [9.867, 7.431, 16.612], [5.353, 9.843, 12.929], [9.571, 5.849, 12.772], [0.461, 9.756, 5.344], [5.388, 9.988, 11.266], [0.999, 1.764, 8.607], [5.088, 6.268, 11.558], [2.16, 6.698, 7.434], [0.866, 7.326, 9.685], [6.528, 3.296, 11.42], [4.944, 6.432, 6.971], [1.363, 0.512, 5.954], [7.555, 2.388, 9.216], [0.465, 5.858, 11.953], [7.773, 0.113, 8.198], [3.715, 1.182, 9.671], [8.379, 9.39, 6.028], [6.05, 0.024, 18.016], [7.14, 9.61, 7.085], [4.124, 10.233, 6.835], [3.674, 7.267, 7.606], [10.158, 8.93, 14.647], [10.28, 2.947, 6.435], [1.154, 7.151, 11.258], [6.604, 9.814, 14.027], [0.542, 9.44, 13.328], [7.876, 3.503, 12.27], [8.783, 2.184, 12.012], [0.056, 8.493, 7.491], [9.87, 8.713, 6.038], [6.368, 2.162, 10.287], [9.78, 1.876, 14.427], [10.175, 0.104, 12.607], [2.73, 6.982, 11.464], [6.66, 3.94, 17.03], [7.706, 0.41, 13.672], [9.252, 5.818, 6.487], [8.962, 2.128, 6.973], [5.763, 8.564, 10.596], [9.388, 2.053, 15.968], [9.746, 4.379, 5.844], [3.961, 7.389, 9.201], [6.796, 8.162, 7.748], [7.65, 5.815, 6.893], [4.055, 0.388, 8.328], [0.745, 3.134, 7.75], [3.924, 0.088, 10.871], [5.297, 5.945, 24.156], [10.572, 3.605, 20.048], [0.229, 5.559, 16.908], [8.768, 4.946, 20.266], [5.296, 2.061, 25.629], [7.061, 7.635, 21.507], [3.547, 3.357, 25.259], [8.168, 7.46, 18.078], [1.797, 2.062, 25.631], [7.048, 8.608, 25.256], [10.547, -0.422, 23.87], [7.047, 2.108, 23.674], [7.191, 6.41, 19.807], [5.3, 7.313, 25.627], [5.297, 9.754, 25.681], [3.68, 0.871, 20.152], [3.545, 2.106, 23.674], [5.166, 4.922, 20.311], [3.547, 8.608, 25.256], [3.426, 3.669, 20.018], [7.045, 3.357, 25.259], [10.527, 2.241, 21.614], [10.532, 6.146, 20.265], [1.84, 6.324, 22.084], [3.547, -0.42, 23.867], [7.624, 6.555, 16.127], [8.795, 5.944, 24.157], [10.55, 7.358, 23.67], [1.671, 8.754, 21.11], [8.811, 0.957, 22.008], [10.547, 8.605, 25.258], [1.995, 1.818, 18.452], [3.548, 4.83, 23.87], [1.353, 4.307, 18.146], [5.376, 0.936, 22.005], [1.797, 5.944, 24.154], [7.162, 8.335, 14.094], [10.126, 3.438, 16.533], [5.204, 3.49, 21.786], [8.798, 7.312, 25.628], [8.797, 9.754, 25.686], [7.007, 2.406, 21.595], [1.546, 9.436, 18.152], [8.874, 2.415, 18.638], [10.548, 2.105, 23.677], [5.42, -0.277, 20.154], [10.576, 7.542, 21.616], [3.479, 2.301, 21.62], [9.094, 5.59, 18.249], [5.298, 0.694, 24.156], [3.548, 7.357, 23.672], [1.797, 4.503, 25.682], [5.297, 4.504, 25.683], [3.488, 7.642, 21.482], [1.797, 0.694, 24.158], [8.798, 2.063, 25.632], [3.738, 8.88, 19.452], [1.759, 3.464, 21.878], [8.793, 4.503, 25.685], [7.046, 4.83, 23.869], [4.663, 4.872, 18.298], [7.051, 7.358, 23.671], [1.797, 7.312, 25.626], [7.05, -0.418, 23.869], [1.798, 9.753, 25.684], [1.943, -0.066, 19.86], [10.546, 3.358, 25.261], [6.914, 3.81, 19.944], [5.373, 6.24, 21.917], [8.659, 6.181, 21.982], [8.799, 0.695, 24.16], [10.545, 4.83, 23.871], [5.803, 5.82, 16.819], [0.216, 2.608, 18.342], [6.335, 3.254, 15.227], [3.449, 3.31, 17.99], [8.888, 7.302, 12.839], [1.784, 0.92, 21.949], [9.586, 5.682, 14.431], [4.823, 2.213, 17.958], [3.285, 5.36, 15.097], [7.013, 1.106, 20.044], [3.476, 6.278, 20.087], [10.227, 0.981, 16.894], [1.519, 5.747, 15.342], [8.943, 8.718, 21.615], [3.194, 3.76, 16.155], [5.214, 8.76, 21.615], [6.019, 7.933, 17.537], [3.023, 7.987, 17.812], [5.345, 4.953, 15.063], [7.787, 1.907, 16.16], [1.996, 9.873, 13.86], [5.733, 9.871, 15.435], [0.089, 0.898, 19.936], [5.187, 2.015, 14.851], [8.012, 9.192, 16.622], [1.596, 6.848, 17.856], [6.942, 2.216, 18.153], [7.081, 8.987, 19.96], [10.326, 9.419, 17.053], [7.567, 3.585, 13.839], [8.717, 7.474, 14.815], [9.441, 8.887, 18.8], [1.732, 4.957, 20.449], [8.777, 3.476, 21.731], [3.703, 9.251, 14.452], [8.71, -0.268, 20.276]]}, "run_times": ["melt and quench of 2 cells with the learned potential PET-MAD, 64 runs (180 atoms): 2,268 to 5,567 s each on 4 vCPUs (AMD EPYC, Intel Xeon).", "r²SCAN relaxation, 128 runs (180 atoms): 93 to 1,139 s each on 16 vCPUs (AMD EPYC, Intel Xeon).", "HSE06 single point, 4 runs (180 atoms): 490 to 1,133 s each on 16 vCPUs (AMD EPYC, Intel Xeon)."]}